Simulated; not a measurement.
{"formula": "HgO2", "space_group": "Pbca", "property": "refractive index and optical absorption", "method": {"name": "r²SCAN+rVV10 by independent particles, moved to HSE06's gap, without excitons, local fields, phonons or spin–orbit coupling", "program": "dft", "known_error": "In our tests on 54 crystals with direct gaps over 1.2 eV, it missed the refractive index measured below the gap by 3% on average, while Abbe numbers were about a quarter too high, and absorption near the edge was often only half the measured."}, "notes": ["Local fields, which are strong in an O–O pair, would lower the index most along its bond, and can halve the birefringence.", "The onsets share the error of HSE06's gap. In our tests on 150 semiconductors to which it gave 1 to 4 eV, HSE06 missed the measured gap by 0.3 eV on average, and was up to about 1 eV too narrow in ionic ones.", "Coordinates of k are in the reciprocal axes of the conventional cell."], "caution": "Some of these results are doubtful; see the notes after them.", "values": {"refractive_index_at_long_wavelengths": 2.2, "electronic_permittivity": 4.83, "refractive_index_at_589_nm": 2.4, "refractive_index_at_589_nm_by_polarisation": {"along a": 2.76, "along b": 2.26, "along c": 2.15}, "birefringence_at_long_wavelengths": 0.459, "birefringence_at_589_nm": 0.612, "abbe_number": null, "onset_of_direct_absorption_at_1_per_μm_eV": 2.24, "onset_above_band_gap_eV": 0.44, "onset_of_direct_absorption_at_10_per_μm_eV": 2.77, "direct_absorption_at_589_nm_per_μm": 0, "efficiency_of_an_ideal_solar_cell_0.5_μm_thick_by_direct_absorption_percent": 13.2}, "structure": {"cell": {"a": 4.818, "b": 6.053, "c": 5.975}, "sites": [["Hg", "4a", 0, 0, 0], ["O", "8c", 0.0853, 0.0735, 0.4308]], "relaxed_in": "r²SCAN+rVV10", "starting_structure": "a measured one from the Crystallography Open Database"}, "ground_state": {"method": "r²SCAN+rVV10", "program": "dft", "energy_above_hull_meV_per_atom": 302, "magnetic_order": "none"}, "notes_on_the_results": {"notes": ["Every transition is moved up by 1.15 eV, which makes the least direct gap 2.15 eV, as in HSE06. The band gap in HSE06 is 1.80 eV, and without phonons nothing is absorbed between the two.", "The transition across r²SCAN+rVV10's least direct gap, at a point near k = (0.22, 0, 0), is forbidden or nearly so: its Kane energy 2|p|²/m is under 0.01 eV. No transition at that point up to 3.0 eV higher has a mean Kane energy of 1 eV.", "Some polarisation reaches 1 per μm at 2.20 eV, and at 2.51 eV all of them do, a spread of 0.31 eV. By axis, it is first reached at 2.47 eV along a, 2.20 eV along b and 2.51 eV along c.", "Up to 9 eV, the mean ε₂, smoothed by 0.1 eV, has peaks of 2.9 at 3.2 eV, 3.4 at 5.6 eV and 4.5 at 8.3 eV.", "The mean index rises by 0.2364 from 656 to 486 nm, for an Abbe number of 5.9, which doesn't count, since the crystal absorbs at or near those wavelengths.", "Sunlight (AM1.5G) offers 19.5 mA/cm² above the band gap of 1.80 eV, of which a film 500 nm thick on a mirror, with no reflection at its front, absorbs 9.7 by direct transitions. With only the radiative loss of a perfect absorber with that gap, a film's efficiency would be 13.2%. With so indirect a gap a real film also absorbs with a phonon's help, as silicon does, and could be far more efficient. That is as uncertain as the absorption near the edge.", "The shift exceeds the gap that it corrects, so the strength of the absorption near the edge is uncertain. Local fields would lower the index and the absorption most for light polarised perpendicular to its chains. If p, d or f levels of Hg form a band edge, spin–orbit coupling mixes them, which can brighten a weak or forbidden transition, though not one that parity forbids, and can shrink the spread between polarisations.", "Spin–orbit coupling, which is left out, narrows the least direct gap by 0.08 eV, and may move the onsets by as much. The absorption at 589 nm could then be much stronger.", "The remaining notes are on the crystal's structure and ground state.", "At its size, the gap in r²SCAN+rVV10 is typically 20 to 40% too narrow, by our tests, and can be under half the real one."]}, "run_times": {"this_property": ["HSE06 single point with band energies (12 atoms, 108 k-points, bands at 4 k-points): 25 s on 16 vCPUs (AMD EPYC).", "r²SCAN+rVV10 single point with independent-particle optics (12 atoms, 180 k-points, 90-point k-mesh for the optics, 102 bands, k·p interpolation between the k-points): 52 s on 4 vCPUs (AMD EPYC).", "r²SCAN+rVV10 single point with independent-particle optics (12 atoms, 180 k-points, 1 k-point for the optics, 17 empty bands): 17 s on 4 vCPUs (AMD EPYC).", "Together these used 11 vCPU-minutes."]}}